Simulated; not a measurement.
{"formula": "Rb3Mn2Br5Cl2", "space_group": "I4/mmm", "property": "effective masses", "method": {"name": "r²SCAN+U+rVV10 without spin–orbit coupling or phonons, as the bare bands' conductivity masses, averaged over each edge's carriers at 300 K", "program": "The DFT code and BoltzTraP2 26.3.1"}, "notes": ["A carrier's mass is the harmonic mean over directions.", "The distance to the next band is the least at one k-point, among the states within 0.1 eV of the edge.", "The moments are held in their order, which a real crystal may have lost at 300 K. Another order, even of nearly the same energy, can halve or double a heavy mass.", "These masses can depend strongly on the U, and with the same U two codes differed by a quarter in one of our tests. Real carriers in such a crystal may hop as small polarons, which are left out.", "The remaining notes are on the crystal's structure and ground state.", "In our tests on five chlorides and bromides, the gap in r²SCAN with a U was up to 1.5 eV too narrow.", "r²SCAN+U+rVV10 can choose the wrong magnetic order, or give one to a crystal that really has none."], "caution": "Some of these results are doubtful; see the notes after them.", "values": {"electron_mass_mₑ": 0.44, "electron_masses_by_direction_mₑ": {"in the ab plane": 0.33, "along c": 1.4}, "electron_density_of_states_mass_mₑ": 0.48, "effective_density_of_conduction_states_at_300_K_per_cm3": 8.5e+18, "distance_to_the_next_conduction_band_of_its_spin_eV": 0.11, "hole_mass_mₑ": 5.9, "hole_masses_by_direction_mₑ": {"in the ab plane": 5.2, "along c": 8.5}, "hole_density_of_states_mass_mₑ": 8.5, "effective_density_of_valence_states_at_300_K_per_cm3": 6.2e+20, "distance_to_the_next_valence_band_of_its_spin_eV": 0.0}, "structure": {"cell": {"a": 5.329, "c": 26.548}, "sites": [["Rb", "2a", 0, 0, 0], ["Rb", "4e", 0, 0, 0.1835], ["Mn", "4e", 0, 0, 0.3968], ["Br", "2b", 0, 0, 0.5], ["Br", "8g", 0, 0.5, 0.0976], ["Cl", "4e", 0, 0, 0.3041]], "relaxed_in": "r²SCAN+U+rVV10 (U = 1.7 eV on Mn)", "starting_structure": "a calculated one from the Alexandria database"}, "ground_state": {"method": "r²SCAN+U+rVV10", "program": "dft", "energy_above_hull_meV_per_atom": 36, "magnetic_order": "antiferromagnetic"}, "notes_on_the_results": {"notes": ["The magnetic cell is twice as large as the crystal's primitive cell. That folds the bands, so the next band can be the same one, brought from another wavevector.", "The remaining notes are on the crystal's structure and ground state.", "In rougher runs, whose k-points may differ, another magnetic order lies only 1.6 meV per Mn above the one that is given, and has a gap in r²SCAN+U+rVV10 that is about 0.3 eV narrower."], "on_the_method": {"known_error": "We have no test on magnets or on bands as narrow as its holes', whose masses depend strongly on the functional and the U, and whose real carriers often hop as small polarons."}}, "run_times": {"this_property": ["r²SCAN+U+rVV10 single point with band energies, 7 runs (24 atoms, 75 k-points, spin-polarised): from 16 s (bands at 1 k-point) to 3.0 min (bands at 320 k-points) on 16 vCPUs (Intel Xeon), summing to 13 min.", "BoltzTraP2, band interpolation and Boltzmann transport (24 atoms, 22 bands, 553 irreducible k-points): 8 s on 4 vCPUs (AMD EPYC).", "Together these used 3.4 vCPU-hours."]}}